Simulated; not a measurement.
{"material": "amorphous SiO₂/largely crystalline HfO₂ with an oxide layer of 75% Tl and 25% Ti", "family": "dipole layers between amorphous silica and largely crystalline hafnia", "design": {"dopant": "Tl", "codopant": "Ti", "share": 25}, "added_cations_1e14_per_cm2": {"Ti": 1.81, "Tl": 5.44}, "method": "Learned potentials made this structure. NEP89 quenched the two films, and PET-MAD relaxed them, and then, with every mass set to 25 u, melted the middle of the stack at 5000 K, held it at 3200 K for 4.5 ps, cooled it to 1400 K in 9 ps and then to 100 K, and relaxed it. r²SCAN at 500 eV (PAW, Γ point, dipole correction) then relaxed it for up to 12 steps, towards 0.12 eV/Å. Atoms tagged 0 stayed where the potentials put them, and those tagged 2 moved as one body. The undoped stacks' and crystalline oxides' values were calculated beforehand in the DFT code, with the same PAW files. A threshold shift is the vacuum step of a blank, which is the same stack with a layer of HfO₂, less this stack's.", "check_against_measurements": "This method missed its check: for six elements, differences between mean shifts were 0.32 V off, where 0.25 was allowed and predicting no change gives 0.44. That supports a large change's direction, and not its size. The other quantities are unchecked. Measured with Ti alone, in other stacks: about +0.25 V for 1 nm of its oxide (Maeng et al., Applied Physics Letters 96, 082905, 2010). No measured shift was compared for Tl.", "limits": "There is no silicon channel, gate metal or fixed charge, and the layer was put at the interface by hand. The potentials have no explicit long-range electrostatics. PET-MAD's energies favour large dipoles more than r²SCAN's do, so it probably exaggerates differences between layers. The slab's free faces can set its gap. The melt's height is fixed by an assumed volume for each oxide, which the added thickness mostly repeats.", "note": "This is one small glass. Its step scatters from glass to glass by 0.6 to 1.2 V, depending on the layer, so only the mean of many is a prediction. A state's shares are as the DFT code divides it among the atoms, and another division would give other shares.", "zero_of_the_shifts": "The blank only adds HfO₂ to HfO₂, which should shift nothing, yet its vacuum step lies 0.26 ± 0.05 V from that of the stack with no layer, for an unknown cause. So the zero of these shifts is unsure by about that much, and those from the blank were mostly more negative than the measured ones.", "threshold_shift_of_all_cells_V": {"mean": -0.962, "standard_error": 0.072, "cells": 125, "mean_from_the_stack_with_no_layer": -0.69}, "r2SCAN": {"vacuum_step_hafnia_less_silica_eV": -0.468, "slab_gap_eV": 3.066, "highest_filled_state_shares": {"Si": 0.01, "O": 0.62, "Hf": 0.04, "Tl": 0.33, "Ti": 0.0}, "lowest_empty_state_shares": {"Si": 0.01, "O": 0.2, "Hf": 0.02, "Tl": 0.02, "Ti": 0.75}, "threshold_shift_V": -1.06, "largest_force_left_eV_per_angstrom": 0.092, "dopants": {"Ti": {"effective_coordination_number": 4.42, "oxygen_bond_angstrom": 1.859, "share_of_its_oxygens_on_Si": 0.5, "share_of_its_oxygens_on_Hf": 0.5}, "Tl": {"effective_coordination_number": 3.89, "oxygen_bond_angstrom": 2.699, "share_of_its_oxygens_on_Si": 0.62, "share_of_its_oxygens_on_Hf": 0.38}}, "Si_O_Si_bridges": 43, "oxygens_on_one_Si": 10, "O_O_bonds": 0}, "structure_from_the_learned_potentials": {"cell_angstrom": [10.5, 10.5, 29.0], "elements": "Si O O O O O O O O O Si O Si O O Si Si Si O O O O Si O O O O O Si O O Si O O O Si Si O O O O O O O O Si O Si O O Si Si Si O Si Si Si Si O O Si O O Si O O O Si O O Si O O O Hf Hf Hf O O Hf Hf O O O O Hf O O O Hf O O Hf O O O Hf O O Hf Hf Hf O Hf O O O O Hf O Hf O O O Hf Hf O O O O Hf O Hf O Hf O O O O Hf O O O O O O O Hf O O O O Hf Hf Tl Ti O Tl Ti O O O O Tl Tl O Tl O Tl", "tags": "101111111000101100001001001001001111110001001000101111111000110011000111211211111111222211121212121221211221222221112122212122121222112111211222111111111111111", "positions_angstrom": [[8.019, 5.58, 13.632], [1.604, 3.578, 8.617], [9.096, 1.533, 9.607], [10.091, 3.747, 10.337], [9.2, 8.617, 11.909], [8.263, 9.614, 9.706], [6.256, 0.872, 12.529], [5.623, 4.659, 10.288], [5.356, 9.524, 10.798], [5.848, 6.997, 8.98], [1.526, 3.075, 7.084], [8.261, 9.441, 5.353], [9.077, 2.596, 10.785], [1.726, 1.472, 7.019], [2.578, 0.292, 15.225], [2.865, 9.961, 13.827], [8.939, 3.014, 5.999], [4.393, 4.19, 7.026], [9.164, 0.213, 7.476], [5.529, 4.785, 5.968], [1.86, 2.638, 11.173], [5.599, 0.946, 6.181], [9.341, 0.075, 5.858], [2.194, 0.366, 12.609], [7.541, 5.536, 7.537], [2.897, 3.779, 6.42], [5.725, 3.418, 12.676], [0.413, 10.182, 5.596], [8.28, 0.438, 8.796], [4.39, 9.683, 13.292], [4.138, 5.215, 8.259], [7.196, 8.347, 5.985], [1.63, 5.258, 10.636], [6.822, 8.817, 12.929], [1.07, 0.335, 10.183], [2.191, 1.058, 11.127], [1.364, 9.419, 9.452], [7.232, 5.486, 12.203], [1.435, 9.415, 7.836], [3.192, 10.084, 5.948], [8.231, 4.339, 5.296], [9.54, 1.976, 12.209], [5.116, 2.912, 7.722], [6.744, 0.899, 8.511], [8.445, 7.018, 9.726], [7.1, 5.345, 5.978], [7.702, 2.66, 7.023], [7.386, 6.855, 8.481], [2.859, 8.981, 9.915], [7.171, 6.848, 5.297], [1.201, 3.812, 10.204], [4.813, 5.904, 9.62], [6.121, 2.104, 13.607], [7.603, 3.188, 10.891], [4.174, 9.964, 9.774], [9.113, 8.398, 10.321], [5.721, 9.867, 12.364], [1.708, 10.411, 6.58], [7.702, 8.119, 7.514], [9.097, 1.572, 5.207], [6.532, 4.195, 11.505], [7.506, 8.23, 15.873], [4.488, 10.1, 8.177], [6.295, 1.896, 7.32], [0.194, 8.375, 9.856], [7.603, 2.256, 14.296], [5.653, 8.899, 6.003], [4.717, 10.113, 6.568], [10.487, 3.394, 6.51], [3.629, 0.888, 10.381], [8.411, 8.627, 13.373], [3.886, 6.616, 10.649], [4.672, 5.979, 23.792], [1.177, 6.034, 20.088], [7.456, 6.357, 16.52], [6.11, 9.482, 22.266], [10.06, 2.24, 18.382], [6.358, 4.977, 17.759], [6.415, 7.517, 18.012], [8.835, 9.542, 16.629], [2.079, 7.891, 19.643], [6.63, 9.463, 20.14], [6.41, 2.493, 20.091], [8.401, 3.234, 18.431], [2.23, 5.981, 23.741], [0.86, 2.481, 22.261], [9.922, 9.481, 23.792], [4.996, 0.732, 21.975], [3.874, 7.238, 16.693], [4.729, 6.352, 18.278], [1.455, 1.462, 17.648], [10.245, 7.731, 21.978], [7.561, 7.689, 19.612], [4.997, 7.73, 21.979], [8.709, 5.853, 19.553], [10.246, 4.232, 21.977], [2.374, 8.56, 16.5], [2.23, 2.481, 23.734], [8.701, 7.043, 13.746], [8.776, 4.229, 23.37], [6.113, 2.481, 22.271], [7.372, 0.743, 19.545], [9.922, 5.98, 23.792], [7.232, 4.332, 19.562], [2.778, 9.62, 18.22], [4.996, 4.23, 21.978], [2.272, 0.728, 21.779], [9.598, 1.101, 16.708], [0.861, 5.982, 22.266], [2.23, 9.484, 23.739], [3.524, 4.228, 23.367], [7.481, 2.483, 23.748], [7.524, 4.226, 21.785], [0.468, 9.503, 16.337], [2.226, 3.977, 19.623], [10.296, 6.024, 18.294], [7.524, 0.736, 21.786], [0.894, 2.314, 20.092], [7.523, 7.73, 21.785], [4.671, 9.48, 23.79], [3.524, 0.729, 23.364], [9.045, 8.154, 18.266], [6.11, 5.979, 22.268], [0.62, 4.16, 18.303], [3.525, 7.729, 23.368], [7.481, 9.484, 23.739], [3.937, 7.525, 19.602], [2.274, 4.232, 21.78], [1.146, 9.57, 20.209], [8.775, 7.73, 23.368], [9.924, 2.479, 23.79], [10.245, 0.73, 21.974], [6.189, 6.051, 20.157], [1.321, 7.322, 17.773], [4.671, 2.478, 23.793], [3.551, 4.77, 18.471], [3.403, 2.284, 19.552], [2.222, 0.732, 19.473], [7.481, 5.982, 23.741], [9.306, 5.794, 16.633], [9.28, 0.797, 19.477], [2.273, 7.73, 21.784], [0.861, 9.481, 22.265], [8.776, 0.73, 23.369], [5.429, 9.625, 16.382], [0.845, 0.818, 16.026], [8.978, 9.68, 14.434], [4.336, 6.625, 12.973], [9.343, 2.621, 13.883], [6.955, 5.436, 14.836], [9.212, 4.451, 13.662], [7.333, 0.042, 17.64], [4.948, 1.947, 14.662], [2.962, 3.194, 14.038], [1.743, 6.395, 8.472], [0.393, 2.119, 14.721], [5.101, 2.604, 17.177], [2.375, 8.505, 14.352], [0.901, 6.456, 12.599]]}, "structure_after_r2SCAN": {"cell_angstrom": [10.5, 10.5, 29.0], "elements": "Si O O O O O O O O O Si O Si O O Si Si Si O O O O Si O O O O O Si O O Si O O O Si Si O O O O O O O O Si O Si O O Si Si Si O Si Si Si Si O O Si O O Si O O O Si O O Si O O O Hf Hf Hf O O Hf Hf O O O O Hf O O O Hf O O Hf O O O Hf O O Hf Hf Hf O Hf O O O O Hf O Hf O O O Hf Hf O O O O Hf O Hf O Hf O O O O Hf O O O O O O O Hf O O O O Hf Hf Tl Ti O Tl Ti O O O O Tl Tl O Tl O Tl", "tags": "101111111000101100001001001001001111110001001000101111111000110011000111211211111111222211121212121221211221222221112122212122121222112111211222111111111111111", "positions_angstrom": [[7.915, 5.513, 13.513], [1.604, 3.578, 8.617], [9.131, 1.535, 9.561], [10.061, 3.751, 10.353], [9.135, 8.57, 11.888], [8.247, 9.615, 9.7], [6.169, 0.802, 12.507], [5.586, 4.61, 10.198], [5.322, 9.5, 10.74], [5.848, 6.997, 8.98], [1.526, 3.075, 7.084], [8.261, 9.441, 5.353], [9.045, 2.581, 10.751], [1.726, 1.472, 7.019], [2.406, 0.137, 15.144], [2.732, 9.905, 13.698], [8.939, 3.014, 5.999], [4.393, 4.19, 7.026], [9.164, 0.213, 7.476], [5.529, 4.785, 5.968], [1.843, 2.674, 11.153], [5.599, 0.946, 6.181], [9.341, 0.075, 5.858], [2.116, 0.385, 12.529], [7.541, 5.536, 7.537], [2.897, 3.779, 6.42], [5.643, 3.364, 12.56], [0.413, 10.182, 5.596], [8.28, 0.438, 8.796], [4.267, 9.609, 13.195], [4.138, 5.215, 8.259], [7.196, 8.347, 5.985], [1.58, 5.297, 10.608], [6.698, 8.715, 12.838], [1.057, 0.386, 10.101], [2.162, 1.097, 11.066], [1.338, 9.44, 9.444], [7.222, 5.412, 12.047], [1.435, 9.415, 7.836], [3.192, 10.084, 5.948], [8.231, 4.339, 5.296], [9.434, 1.932, 12.179], [5.116, 2.912, 7.722], [6.744, 0.899, 8.511], [8.457, 7.008, 9.704], [7.1, 5.345, 5.978], [7.702, 2.66, 7.023], [7.386, 6.855, 8.481], [2.822, 8.999, 9.932], [7.171, 6.848, 5.297], [1.17, 3.843, 10.192], [4.811, 5.899, 9.606], [5.982, 2.068, 13.535], [7.541, 3.105, 10.78], [4.138, 9.973, 9.757], [9.094, 8.394, 10.302], [5.628, 9.811, 12.313], [1.708, 10.411, 6.58], [7.702, 8.119, 7.514], [9.097, 1.572, 5.207], [6.483, 4.117, 11.404], [7.29, 8.188, 15.652], [4.488, 10.1, 8.177], [6.295, 1.896, 7.32], [0.176, 8.402, 9.858], [7.442, 2.237, 14.254], [5.653, 8.899, 6.003], [4.717, 10.113, 6.568], [10.487, 3.394, 6.51], [3.612, 0.911, 10.345], [8.275, 8.554, 13.305], [3.877, 6.608, 10.63], [4.322, 5.944, 23.529], [0.837, 5.99, 19.831], [7.173, 6.308, 16.312], [5.761, 9.447, 22.003], [9.763, 2.226, 18.115], [6.04, 4.921, 17.502], [6.084, 7.475, 17.752], [8.585, 9.525, 16.444], [1.756, 7.851, 19.391], [6.298, 9.438, 19.864], [6.091, 2.46, 19.81], [8.128, 3.244, 18.179], [1.881, 5.946, 23.478], [0.511, 2.446, 21.997], [9.573, 9.446, 23.529], [4.646, 0.697, 21.711], [3.555, 7.149, 16.434], [4.403, 6.277, 18.021], [1.193, 1.439, 17.446], [9.895, 7.696, 21.715], [7.217, 7.653, 19.365], [4.648, 7.695, 21.716], [8.376, 5.829, 19.301], [9.897, 4.197, 21.713], [2.101, 8.521, 16.283], [1.881, 2.447, 23.471], [8.595, 6.974, 13.664], [8.427, 4.195, 23.106], [5.764, 2.446, 22.008], [7.072, 0.714, 19.298], [9.573, 5.946, 23.529], [6.92, 4.301, 19.301], [2.495, 9.552, 18.018], [4.647, 4.195, 21.715], [1.922, 0.694, 21.516], [9.352, 1.107, 16.416], [0.512, 5.947, 22.003], [1.881, 9.45, 23.476], [3.174, 4.194, 23.103], [7.132, 2.449, 23.485], [7.175, 4.192, 21.522], [0.21, 9.466, 16.177], [1.902, 3.941, 19.376], [9.99, 5.98, 18.064], [7.174, 0.702, 21.522], [0.56, 2.296, 19.833], [7.174, 7.696, 21.521], [4.322, 9.445, 23.527], [3.175, 0.694, 23.101], [8.731, 8.119, 18.055], [5.761, 5.945, 22.005], [0.33, 4.127, 18.028], [3.176, 7.694, 23.104], [7.131, 9.45, 23.476], [3.596, 7.424, 19.346], [1.924, 4.198, 21.517], [0.803, 9.529, 19.949], [8.426, 7.696, 23.105], [9.575, 2.445, 23.526], [9.895, 0.696, 21.711], [5.852, 6.006, 19.889], [1.005, 7.27, 17.525], [4.322, 2.444, 23.53], [3.244, 4.673, 18.191], [3.07, 2.248, 19.382], [1.905, 0.685, 19.268], [7.132, 5.947, 23.478], [9.011, 5.74, 16.4], [8.978, 0.759, 19.174], [1.924, 7.696, 21.521], [0.511, 9.446, 22.001], [8.427, 0.696, 23.106], [5.198, 9.543, 16.204], [0.634, 0.77, 15.839], [8.81, 9.673, 14.31], [4.302, 6.603, 12.973], [9.203, 2.556, 13.854], [6.743, 5.389, 14.614], [9.092, 4.376, 13.611], [7.056, 0.046, 17.379], [4.74, 1.911, 14.513], [2.876, 3.332, 13.948], [1.774, 6.421, 8.482], [0.345, 2.126, 14.573], [4.694, 2.541, 17.119], [2.147, 8.443, 14.101], [0.766, 6.385, 12.686]]}, "run_times": ["melt and quench of 2 cells with the learned potential PET-MAD, 64 runs (159 atoms): 1,997 to 5,311 s each on 4 vCPUs (AMD EPYC, Intel Xeon).", "r²SCAN relaxation, 125 runs (159 atoms): 112 to 1,273 s each on 16 vCPUs (AMD EPYC, Intel Xeon).", "HSE06 single point, 4 runs (159 atoms): 459 to 720 s each on 16 vCPUs (AMD EPYC)."]}